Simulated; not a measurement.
{"formula": "Hf3Zr3FeGa2", "space_group": "P-62m", "property": "orbital make-up of the electronic states", "method": {"name": "r²SCAN, with Löwdin's projections of the states", "program": "our DFT code", "known_error": "In our tests on 61 crystals, our DFT code and VASP agreed within 0.05 eV on a centre and 1 point on a share nine times in ten, but another choice of orbitals often changes a share by 10 to 60% of itself, and typically moves a centre by 0.1 eV, or by 0.3 for an early metal's d and 0.7 for a metal's p."}, "notes": ["Our DFT code projects the states on free atoms' orbitals, made orthogonal by Löwdin's method, and our own script averages over energy, so counts and shares are approximate.", "A shell's centre is the mean energy of the middle 80% of its filled states, over all its element's atoms, and its marks are the means around their 10% and 90% points. Its count includes its share of the bonds, so a formally empty shell has one too.", "Energies are from the Fermi level, and states are counted down to −12 eV, or −17 for Hf 5d, Zr 4d, Ga 4s and Ga 4p. A shell may have gaps between its marks, so its centre is a mean and needn't be a level. Weight in a distant band can pull a mark far out, and the centre too.", "Densities of states are of both spins, and are converged to about 5%, except beside narrow peaks and in dips. Those at the Fermi level are averaged over about 0.1 eV, so beside a steep edge they take in its tail.", "The rest of the states lies in shells that aren't named, such as most elements' outer s, or in no orbital, as between the atoms. Most metals' empty p shells aren't projected on, so their neighbours' counts and shares take in part of that weight.", "These states are calculated without spin–orbit coupling, which would split Hf 5d.", "The remaining notes are on the crystal's structure and ground state.", "r²SCAN puts the magnetic metals Cr, Fe and Co too low in energy beside many of their compounds, so one that has been made can seem unstable, most of all where that element is among its competing phases.", "r²SCAN can give a metal moments that are too large, or that the real one lacks, and can choose the wrong order."], "caution": "The crystal's structure or ground state is in some doubt; see the notes after the results.", "values": {"filled_shells": {"Hf 5d": {"electrons_per_atom": 3.0, "centre_eV": -1.64, "lower_mark_eV": -3.7, "upper_mark_eV": -0.3}, "Zr 4d": {"electrons_per_atom": 3.0, "centre_eV": -1.43, "lower_mark_eV": -4.2, "upper_mark_eV": -0.2}, "Fe 3d": {"electrons_per_atom": 6.9, "centre_eV": -2.02, "lower_mark_eV": -3.1, "upper_mark_eV": -0.8}, "Ga 4s": {"electrons_per_atom": 1.2, "centre_eV": -6.35, "lower_mark_eV": -7.6, "upper_mark_eV": -3.1}, "Ga 4p": {"electrons_per_atom": 2.5, "centre_eV": -2.01, "lower_mark_eV": -4.5, "upper_mark_eV": -0.5}}, "states_at_the_fermi_level_per_eV_per_atom": 1.1, "mean_states_per_eV_per_atom_in_ranges_from_the_fermi_level": {"−1.5 to 0 eV": 1.16, "−0.3 to 0 eV": 1.2, "0 to 0.3 eV": 0.91, "0 to 1.5 eV": 0.68}, "shares_at_the_fermi_level_percent": {"Zr 4d": 40, "Hf 5d": 32, "Fe 3d": 9, "Ga 4p": 7, "the rest": 11}, "states_at_the_fermi_level_per_eV_per_atom_of_its_element": {"Hf 5d": 1.06, "Zr 4d": 1.32, "Fe 3d": 0.86, "Ga 4s": 0.023, "Ga 4p": 0.36}}, "structure": {"cell": {"a": 7.75, "c": 3.394}, "sites": [["Hf", "3f", 0.2479, 0, 0], ["Zr", "3g", 0.5995, 0, 0.5], ["Fe", "1b", 0, 0, 0.5], ["Ga", "2c", "1/3", "2/3", 0]], "relaxed_in": "r²SCAN", "starting_structure": "a calculated one from the Open Quantum Materials Database"}, "ground_state": {"method": "r²SCAN", "program": "our DFT code", "energy_above_hull_meV_per_atom": 35, "magnetic_order": "antiferromagnetic"}, "notes_on_the_results": {"notes": ["Within 1.5 eV of the Fermi level the density of states, per eV and atom and averaged over about 0.1 eV, is highest (1.36) at −1.30 eV. Within 1.5 eV of the Fermi level it is lowest (0.56) at +1.40 eV.", "The remaining notes are on the crystal's structure and ground state.", "In its magnetic order, a distortion shifts atoms by up to 0.02 Å, which is averaged out in the structure that is given."]}, "run_times": {"this_property": ["Our DFT code, r²SCAN single point with density of states (18 atoms, 165 k-points, 855-point k-mesh for the density of states, spin-polarised): 3.7 min on 16 vCPUs (AMD EPYC)."]}}